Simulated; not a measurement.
{"material": "amorphous Zr₅₁Mo₃₅Ni₁₄", "family": "amorphous metals", "design": {"base": "Zr", "second": "Mo", "second_percent": 35, "third": "Ni", "third_percent": 14, "fourth": null, "fourth_percent": 0}, "nominal_atomic_percent": {"Mo": 35.0, "Ni": 14.0, "Zr": 51.0}, "method": "One cell of this glass, which learned potentials quenched from the melt and DFT then relaxed. One cell's values scatter about the glass's. So fast a quench leaves more disorder than a real glass has, and the composition may really crystallise or unmix. VASP then calculated the cells in r²SCAN at one k-point, without spin. A cell counts as relaxed if no force is over 0.15 eV/Å. For the moduli, our DFT code relaxed the atoms of this cell further, to a tolerance of 0.01 eV/Å, in r²SCAN at one k-point, at VASP's volume and with spin treated as in VASP. No atom moved by more than 0.14 Å. Our DFT code then relaxed the atoms again under each of six strains, at ±1%. A cell gives no moduli if an atom then moves by over 0.15 Å. One k-point is coarse for a metal, so a finer mesh could move the moduli either way. The moduli are Voigt's averages, an upper bound. Neighbours are counted within the mean of their solid-angle shells, and their means are over the atoms. The mean bond length averages each kind of bond's median. The formation energy is from the elements' crystals and molecules, whose runs had their own cutoff and k-meshes, with no correction.", "check_against_measurements": {"summary": "Against measurements on amorphous metals, this method's mean error, and its root-mean-square error in a change, were: density 3% high and 9% (31 cases); Young's modulus 9% low and 17% (58 cases, and 2 with no value). Over amorphous materials of all sorts, they were 1% high and 2% for 50 bond lengths, and 1% high and 13% for 53 coordination numbers. No formation energy or thermal conductivity was compared. Magnetisations were compared almost only for alloys rich in Fe, Co and Ni. The spins start parallel, so a dilute alloy can keep a moment here and really be no ferromagnet, as Co₄₅Y₅₅ did, with 0.12 T. Moduli for which DFT relaxed the atoms under strain, as here, weren't compared with measurements. In those that were, a learned potential proposed how the atoms shift, which relaxes them less fully, and so gives stiffer values. So this record's method is probably further below measured moduli, on average, than that comparison shows.", "properties": {"density": {"bar": "missed, with an error in a change of 9%, against a bar of 5.5% and 80% for predicting no change", "least_change_taken_as_resolved": "10%"}, "Young's modulus": {"bar": "unchecked", "least_change_taken_as_resolved": "22%"}}}, "atoms_in_the_cell": {"Mo": 35, "Ni": 14, "Zr": 51}, "density_g_per_cm3": 7.839, "youngs_modulus_gpa": 73.898, "mean_coordination": 12.56, "mean_bond_length_angstrom": 3.003, "formation_energy_ev_per_atom": 0.056, "bulk_modulus_gpa": 133.75, "shear_modulus_gpa": 26.244, "failures": [], "structure_from_the_learned_potential": {"cubic_cell_side_angstrom": 12.329, "positions_angstrom": {"Mo": [[11.066, 12.039, 4.562], [0.18, 3.163, 10.634], [0.475, 2.126, 5.605], [10.109, 5.394, 2.436], [8.474, 8.255, 5.395], [0.084, 9.02, 1.168], [10.597, 8.33, 10.972], [5.537, 8.818, 1.128], [3.946, 0.414, 9.605], [6.151, 11.508, 10.598], [11.34, 10.241, 9.3], [10.466, 7.112, 4.401], [5.721, 8.772, 10.652], [0.159, 10.763, 11.625], [8.022, 3.945, 11.112], [4.977, 2.446, 8.21], [1.514, 11.316, 9.394], [11.7, 0.629, 9.726], [9.383, 0.278, 2.86], [1.874, 0.862, 11.16], [4.89, 6.543, 2.378], [2.257, 7.763, 8.197], [9.741, 2.212, 10.228], [6.81, 1.678, 9.76], [1.281, 0.383, 4.201], [6.709, 11.122, 0.623], [5.472, 7.761, 7.877], [5.854, 4.825, 7.199], [4.674, 11.309, 2.203], [9.079, 6.021, 0.094], [0.249, 7.159, 2.944], [9.114, 0.811, 8.079], [2.867, 6.976, 4.093], [6.44, 9.408, 6.227], [11.876, 7.754, 8.947]], "Ni": [[9.108, 2.923, 3.086], [5.909, 3.225, 11.985], [3.024, 10.902, 3.942], [5.958, 4.338, 9.774], [1.007, 9.719, 7.364], [4.926, 9.19, 3.695], [3.727, 7.305, 12.282], [2.12, 6.156, 1.504], [10.269, 7.776, 1.386], [2.34, 5.363, 11.537], [11.789, 11.434, 2.206], [0.121, 4.661, 2.158], [1.117, 4.296, 6.547], [7.602, 6.665, 7.086]], "Zr": [[8.024, 8.677, 11.954], [0.725, 7.004, 6.026], [12.231, 6.105, 12.312], [10.402, 3.532, 0.483], [2.059, 4.4, 3.776], [4.051, 4.305, 1.206], [3.576, 1.591, 3.171], [11.318, 3.159, 7.908], [11.762, 2.075, 2.903], [3.446, 2.482, 5.972], [11.837, 12.295, 7.146], [6.116, 6.129, 12.184], [7.274, 10.364, 3.21], [4.143, 6.393, 9.76], [1.569, 8.321, 10.835], [5.174, 11.789, 5.084], [9.726, 2.017, 5.482], [8.219, 4.915, 4.925], [8.075, 1.274, 0.268], [1.532, 2.958, 0.711], [1.157, 5.335, 9.08], [10.143, 6.322, 7.229], [11.399, 4.573, 4.802], [3.405, 5.589, 6.654], [3.943, 9.828, 8.812], [1.81, 11.929, 1.496], [10.42, 5.206, 10.043], [7.553, 6.517, 9.648], [3.585, 3.293, 10.525], [8.455, 9.186, 8.536], [5.203, 4.165, 4.232], [1.739, 2.038, 8.423], [6.312, 11.742, 7.987], [7.807, 7.294, 2.529], [11.43, 0.849, 0.061], [2.779, 8.793, 2.026], [6.757, 1.997, 6.209], [10.178, 9.54, 3.382], [8.461, 11.45, 5.774], [0.742, 9.805, 4.283], [8.218, 3.823, 8.099], [9.003, 11.634, 10.372], [9.88, 10.591, 0.741], [4.663, 1.085, 0.174], [6.706, 1.205, 3.054], [10.879, 9.338, 6.48], [5.775, 7.043, 4.999], [2.568, 11.912, 6.704], [7.329, 4.174, 1.795], [3.418, 8.965, 5.845], [3.611, 10.545, 11.808]]}}, "structure_relaxed_by_dft": {"cubic_cell_side_angstrom": 12.322, "positions_angstrom": {"Mo": [[11.002, 11.988, 4.661], [0.178, 3.2, 10.611], [0.668, 2.219, 5.577], [10.055, 5.367, 2.44], [8.274, 8.257, 5.501], [0.082, 9.001, 1.141], [10.64, 8.431, 11.108], [5.462, 8.753, 1.095], [4.015, 0.388, 9.603], [6.178, 11.495, 10.584], [11.355, 10.306, 9.137], [10.409, 7.165, 4.508], [5.863, 8.78, 10.713], [0.077, 10.777, 11.556], [8.036, 3.969, 11.143], [5.009, 2.368, 8.185], [1.628, 11.273, 9.354], [11.735, 0.589, 9.666], [9.414, 0.343, 2.844], [1.858, 0.827, 11.141], [4.793, 6.562, 2.368], [2.368, 7.795, 8.236], [9.668, 2.173, 10.207], [6.733, 1.668, 9.959], [1.317, 0.251, 4.321], [6.709, 11.09, 0.617], [5.613, 7.759, 7.739], [5.838, 4.661, 7.206], [4.582, 11.307, 2.122], [9.072, 5.979, 0.162], [0.22, 7.092, 2.95], [9.357, 0.549, 8.048], [2.677, 7.021, 4.086], [6.279, 9.575, 6.193], [11.667, 7.796, 8.979]], "Ni": [[9.225, 2.854, 3.089], [5.913, 3.204, 11.984], [2.999, 10.895, 3.964], [5.968, 4.364, 9.738], [0.997, 9.682, 7.348], [4.856, 9.129, 3.64], [3.696, 7.309, 12.259], [2.099, 6.156, 1.497], [10.25, 7.748, 1.475], [2.328, 5.366, 11.502], [11.813, 11.423, 2.275], [0.081, 4.648, 2.12], [1.083, 4.376, 6.585], [7.603, 6.406, 7.077]], "Zr": [[8.082, 8.62, 12.119], [0.644, 7.094, 6.131], [12.206, 6.089, 12.286], [10.406, 3.487, 0.458], [2.037, 4.425, 3.759], [4.038, 4.285, 1.172], [3.513, 1.613, 3.191], [11.325, 3.143, 7.951], [11.906, 2.045, 2.904], [3.513, 2.59, 5.957], [12.12, 12.308, 7.062], [6.156, 6.065, 12.183], [7.194, 10.27, 3.147], [4.215, 6.473, 9.804], [1.504, 8.324, 10.788], [5.17, 11.887, 5.005], [9.846, 2.038, 5.515], [8.232, 4.805, 4.941], [8.058, 1.256, 0.246], [1.538, 2.975, 0.614], [1.116, 5.434, 9.073], [10.124, 6.221, 7.202], [11.434, 4.626, 4.754], [3.395, 5.604, 6.71], [4.189, 9.819, 8.803], [1.784, 11.959, 1.471], [10.442, 5.182, 10.035], [7.701, 6.543, 9.659], [3.645, 3.347, 10.499], [8.252, 9.283, 8.462], [5.081, 4.322, 4.149], [1.778, 2.053, 8.46], [6.512, 12.066, 7.914], [7.725, 7.171, 2.674], [11.387, 0.858, 0.057], [2.706, 8.828, 2.035], [6.711, 2.13, 5.792], [10.125, 9.498, 3.413], [8.397, 11.48, 5.643], [0.675, 9.712, 4.267], [8.179, 3.61, 8.068], [9.032, 11.516, 10.458], [9.835, 10.638, 0.86], [4.619, 1.061, 0.171], [6.605, 1.142, 2.882], [10.751, 9.429, 6.502], [5.673, 7.049, 5.052], [2.852, 12.037, 6.813], [7.303, 4.08, 1.868], [3.333, 9.005, 5.866], [3.563, 10.477, 11.776]]}}, "run_times": ["tight r²SCAN relaxation in our DFT code, 6 runs (100 atoms): 47 to 214 s each on 16 vCPUs (AMD EPYC, Intel Xeon).", "r²SCAN relaxations in our DFT code at a strain of each sign, 23 runs (100 atoms): 82 to 228 s each on 16 vCPUs (AMD EPYC, Intel Xeon)."]}